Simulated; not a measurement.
{"formula": "BaHI3O9", "space_group": "P2_1/c", "property": "point defect", "of": {"defect": "Y on Ba's site"}, "method": {"name": "r²SCAN supercell at one k-point, searched from several starting structures in PBEsol, corrected for its size, and set against HSE06's band edges", "program": "VASP 6.6.1, with our DFT code for the band edges and the permittivity, and pydefect 0.10.1 for the correction"}, "notes": ["Charges from +1 to −3 were calculated, in a supercell of 112 atoms whose images lie 11.2 Å apart. There, at one mean-value k-point, away from Γ, VASP relaxed 18 defect structures with PBEsol, and then, with r²SCAN, the best at each charge that the defect held. A relaxation stops, often at its first step in the second functional, once it is predicted to gain under 4 meV more in the first or 8 meV in the second, and that gain is counted. One that runs out of steps may have up to 50 meV left. The size correction (after Kumagai and Oba) uses a static permittivity of 9.0 to 11.4 by axis.", "The band edges are HSE06's, by our DFT code, 4.7 eV apart. Aligned by the mean electrostatic potential, HSE06's valence-band top lies 0.58 eV below r²SCAN's, and its conduction-band bottom 0.32 eV above r²SCAN's, whose gap is 3.84 eV with the supercell's settings. These values leave out spin–orbit coupling, which narrows the ground state's gap by 0.11 eV. Unless it is said below, a deep level stays put while those edges move, so its depth changes by that edge's shift.", "This Y has its usual valence at a charge of +1, so at −1 and −2 the last electrons may be trapped on the host's atoms beside it. Only the nearest neighbours are listed, so longer bonds may be left out.", "The remaining notes are on the crystal's structure and ground state.", "The gap in r²SCAN is typically 20 to 30% too narrow, by our tests.", "With spin–orbit coupling a gap in r²SCAN is usually too narrow, so it needn't be nearer the real one than the gap without."], "caution": "Some of these results are doubtful; see the notes after them.", "values": {"stable_charges": null, "transition_levels": null}, "structure": {"cell": {"a": 7.793, "b": 8.038, "c": 13.849, "beta": 92.76}, "sites": [["Ba", "4e", 0.1513, 0.2041, 0.001], ["H", "4e", 0.2817, 0.6635, 0.6759], ["I", "4e", 0.0299, 0.5095, 0.2318], ["I", "4e", 0.3219, 0.6696, 0.9667], ["I", "4e", 0.4335, 0.2054, 0.2715], ["O", "4e", 0.0071, 0.1889, 0.6701], ["O", "4e", 0.0527, 0.5469, 0.6526], ["O", "4e", 0.1623, 0.1031, 0.3287], ["O", "4e", 0.1804, 0.5526, 0.0415], ["O", "4e", 0.2329, 0.6277, 0.4874], ["O", "4e", 0.3375, 0.7019, 0.7367], ["O", "4e", 0.3378, 0.1005, 0.8045], ["O", "4e", 0.4031, 0.2152, 0.1421], ["O", "4e", 0.485, 0.1758, 0.4524]], "relaxed_in": "r²SCAN", "starting_structure": "a measured one from the Crystallography Open Database"}, "ground_state": {"method": "r²SCAN", "program": "our DFT code", "energy_above_hull_meV_per_atom": 0, "magnetic_order": "none"}, "notes_on_the_results": {"notes": ["The defect's levels aren't settled, since at a charge of 0 a run didn't finish or didn't settle, and at a charge of −1 and −3 the whole cell rearranged. Started from the same rearrangement, the perfect supercell gains nothing that matters in PBEsol, so the rearrangement is the defect's own, and reaches too far for this cell.", "The study goes on without counting those runs of the defect, so none of the numbers below is settled. That leaves no calculated state at a charge of −3, though one there may be stable. It may lie far lower, so any formation energy below may be far too high, and any charge beyond those that were calculated is a guess. As the Fermi level rises through the gap, the defect's charge goes from +1 to −1, then −2. (+1/−1) lies 2.84 eV above the valence-band top and 1.89 eV below the conduction-band bottom. It takes more than one electron at once (negative U), and there the charge 0 lies 0.28 eV higher. (−1/−2) lies 3.99 eV above the valence-band top and 0.75 eV below the conduction-band bottom. A missing state could only deepen the donor level.", "At a charge of +1, it has 8 O at 2.26 to 2.77 Å, where Ba had 11 O at 2.70 to 3.27 Å (of which 3 O are now 3.73 to 4.06 Å away), and lies 0.6 Å off the site, and 2 O atoms have moved 1.1 Å towards the defect's site. At a charge of −1, it has 8 O at 2.12 to 2.94 Å, where Ba had 11 O at 2.70 to 3.27 Å (of which 3 O are now 3.55 to 4.03 Å away), and lies 0.6 Å off the site, and 3 O atoms have moved 1.0 to 1.2 Å towards the defect's site. At a charge of −2, with one unpaired electron and 72% of the atoms' spin on one I and one O, it has 8 O at 2.13 to 3.00 Å, where Ba had 11 O at 2.70 to 3.27 Å (of which 3 O are now 3.55 to 3.99 Å away), and lies 0.6 Å off the site, and one H atom has moved 1.2 Å towards the defect's site.", "Formation energy, not settled: 1.85 eV with the Fermi level in mid-gap (−0.51 eV at the valence-band top and −0.31 eV at the conduction-band bottom), with chemical potentials, counted from the elements at 0 K, of −11.37 eV for Y and −8.67 eV for Ba, in equilibrium with solid H₂O from the Materials Project, solid Ba(IO₃)₂ from the Materials Project and solid Y(IO₃)₃ from the Materials Project. By these energies the crystal can't form from H₂, I₂ and O₂ at 1000 K and 1 bar (−0.71 eV for H, −1.06 eV for I and −1.10 eV for O), so the growth that needs the least of those gases is taken, whether or not it is the best. Where the energy is below zero, the defect would form until it had moved the Fermi level.", "At a charge of −1 the defect can capture a hole from the valence-band top, which frees 2.57 eV. Its luminescence isn't settled, since its levels aren't, so these numbers are only for information. The atoms then move, by 7.5 amu^½ Å in mass-weighted distance, and give 0.94 eV to phonons, so the emission peaks at 1.62 eV. Of that relaxation, 0.23 eV is the correction for the cell's size, mostly for the ions' polarisation beyond it. The motion and its forces are only those within the cell. By the forces that set off that motion, the phonons' mean energy is 55 meV, and so the Huang–Rhys factor is 17. That makes the band 0.54 eV wide at half its height in the cold, and 0.60 eV at 300 K. The two states' parabolas cross 0.70 eV up, which is the classical barrier to capture without light. Any error in HSE06's gap passes into these energies. This capture is at the level (0/−1), 2.57 eV above the valence-band top and 2.17 eV below the conduction-band bottom. That isn't among the levels above, since the state at a charge of 0 misses being stable by 0.28 eV where it comes nearest. In that state, with one unpaired electron and 86% of the atoms' spin on one I and two O, it has 8 O at 2.21 to 2.80 Å, where Ba had 11 O at 2.70 to 3.27 Å (of which 3 O are now 3.58 to 4.02 Å away), and lies 0.5 Å off the site, and one H atom has moved 1.1 Å towards the defect's site.", "At a charge of 0, −1 and −3 at least one starting structure didn't settle, or rearranged the whole cell, and is left out.", "These further numbers aren't settled. A state at a charge of −3 isn't counted, since the whole cell rearranged. If it is counted, then by r²SCAN's own states, at +1, 0, −1, −2 and −3, (−1/−3) lies 1.38 eV below the conduction-band bottom.", "The remaining notes are on the crystal's structure and ground state.", "The ground state's band edges weren't searched for again with spin–orbit coupling, so its gap with that may be too wide."], "on_the_method": {"known_error": "Twenty donors' levels were 0.15 eV from measured ones on average, but the seven deeper than 0.1 eV were 0.4 off and the worst 1.4; formation energies were 0.5 eV off for Schottky and Frenkel pairs, nearly all in halides, and a like calculation of neutral oxygen vacancies was 0.8 eV off."}}, "run_times": {"this_property": ["Our DFT code, r²SCAN single point (56 atoms, 12 k-points): 9 s on 16 vCPUs (AMD EPYC).", "Our DFT code, HSE06 single point with band energies (56 atoms, 8 k-points, bands at 2 k-points): 4.8 min on 32 vCPUs (AMD EPYC).", "Our DFT code, r²SCAN single point with band energies (56 atoms, 24 k-points, bands at 4 k-points): 20 s on 16 vCPUs (AMD EPYC).", "Our DFT code, r²SCAN DFPT Γ-point phonons, permittivity and Born charges with their ground state (56 atoms, 12 k-points, further k-points of its own for the field's response): 9.4 min on 16 vCPUs (Intel Xeon).", "pydefect, finite-size charge corrections, 17 runs: 2 to 3 s each on 4 vCPUs, summing to 38 s.", "Its runs, timed or not, include those on the perfect crystal, and any on an element, but not those behind its hull of competing phases."]}}